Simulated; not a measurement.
{"series": "Al in place of the oxide's cation, in a stack of monoclinic HfO₂(001) between TaC(001) electrodes, by its depth", "what_changes": "its depth", "about": "These values are gathered from the members' own records, and the series may have further members that aren't given here. A pair of members is compared in the methods that have both. The methods disagree on it if two put it in opposite orders, each by more than any stated margin, and it's otherwise too close to tell if one is within that margin. Signs are counted likewise. A percentage is null where the mean size is within the margin. Agreement between methods doesn't show that they're right.", "quantities": [{"quantity": "the formation energy at the electrode's Fermi level, with atoms from their elements, in eV", "methods_and_checks": ["Plane-wave PAW DFT, with waves that fade out about a cutoff of 510 eV and end at 561, a shifted 2×2×1 k-mesh and 0.2 eV of Gaussian smearing, extrapolated to none. The meta-GGA r²SCAN relaxed all the atoms, and so did the screened hybrid HSE06 for a defect that was put over 3.5 Å into the oxide. The other values, with the meta-GGA LAK's and the GGA PBEsol's, are single points on r²SCAN's structures. Each functional's last run had a search for lower electronic states, and a free spin unless a note says otherwise. A hybrid gives the oxide the widest gap of these, and is the least suited to the metal. Against 10 measured barriers for electrons, in stacks with stoichiometric interfaces, HSE06 was 1.34 eV off on average (42% of their size), mostly too low. That failed our check, as it did no better between like cases than predicting no change. Against 8 measured barriers for electrons, in stacks with oxidised interfaces, HSE06 was 0.80 eV off on average (25% of their size), mostly too low. That failed our check, as it did no better between like cases than predicting no change. A defect's shift of the barrier had the measured sign in 9 of 9 cases in HSE06, as a median over sites, though 7 of those medians were under 0.1 eV. No formation energy or size of a shift was checked. The cell is neutral, so any charge on the defect comes from the electrodes, whose Fermi level sets it. Every value is for this cell's 7.5 × 10¹³ defects per cm², with no correction to a lone defect. Inside the oxide that density favours smaller charges, lowers a positive defect's levels and raises a negative one's. No value has vibrations or temperature. The electrode has drawn O outwards, so that the oxide's outer layers are rebuilt and have O vacancies of their own. "], "members": [{"member": "2.2 Å from the electrode's outer plane at interface 1, where Hf143 had five O and one C", "HSE06": 1.39, "LAK": 1.14, "r²SCAN": 1.39, "PBEsol": 1.52}, {"member": "8.7 Å from the electrode's outer plane at interface 1, in the monoclinic HfO₂, where Hf209 had seven O", "note": "Its charge state is −1 in HSE06, LAK and r²SCAN.", "HSE06": 1.69, "LAK": 1.44, "r²SCAN": 1.64}], "agreement": {"margin": 0.05, "all methods": {"on_each_member's_sign": {"agree": 2, "disagree": 0}, "on_each_pair's_order": {"agree": 1, "disagree": 0}}, "LAK against HSE06": {"on_each_member's_sign": {"agree": 2, "disagree": 0}, "on_each_pair's_order": {"agree": 1, "disagree": 0}, "mean_difference": -0.25, "mean_absolute_difference_as_percent_of_the_mean_size": 16.2, "mean_absolute_difference_in_changes_between_members_as_percent_of_their_mean_size": 0.0}, "r²SCAN against HSE06": {"on_each_member's_sign": {"agree": 2, "disagree": 0}, "on_each_pair's_order": {"agree": 1, "disagree": 0}, "mean_difference": -0.025, "mean_absolute_difference_as_percent_of_the_mean_size": 1.6, "mean_absolute_difference_in_changes_between_members_as_percent_of_their_mean_size": 16.7}}}]}